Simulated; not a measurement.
{"formula": "ZrMnGa5", "space_group": "P4/mmm", "property": "magnetocrystalline anisotropy and orbital moments", "method": {"name": "r²SCAN with spin–orbit coupling, in the projected form, by second variation, summed by tetrahedra", "program": "dft", "known_error": "On 20 ferromagnetic metals in our tests, given their measured structures and orders, it had the measured easy direction for 16 and the anisotropy constant within a factor of two for 10, but another order can reverse its sign. r²SCAN has no unique form for spins that can tilt. On 60 random magnets with small cells, in the DFT code but with smearing, older PAW data and coarser k-meshes, the spin–orbit part in its multicollinear form, which we trust less, differed from the projected form's by a median of 21%, and had the other sign for 6. In the projected form, second variation came within 10% of self-consistent runs for 56 of the 58 of those that had both."}, "notes": ["In the calculated order, spins are opposed in all of the Mn–Mn pairs at 4.14 Å and in none at 5.85 Å. The real crystal's pattern can be another.", "The anisotropy is for 0 K, and includes the dipolar energy. We haven't tested the orbital moments against measurements.", "The remaining notes are on the crystal's structure and ground state.", "r²SCAN can give a metal moments that are too large, or that the real one lacks, and can choose the wrong order."], "structure": {"cell": {"a": 4.136, "c": 6.804}, "sites": [["Zr", "1a", 0, 0, 0], ["Mn", "1b", 0, 0, 0.5], ["Ga", "1c", 0.5, 0.5, 0], ["Ga", "4i", 0, 0.5, 0.3024]], "relaxed_in": "r²SCAN", "starting_structure": "a calculated one from the Alexandria database"}, "values": {"anisotropy_constant_MJ_per_m3": -0.36, "anisotropy_energy_meV_per_magnetic_atom": -0.26, "easy_plane_at_right_angles_to": "c", "direction_is_clear_of_the_k_point_error": true, "orbital_moments_μB": {"spins along c": {"Mn": 0.016}, "spins along a": {"Mn": 0.021}}}, "ground_state": {"method": "r²SCAN", "program": "dft", "energy_above_hull_meV_per_atom": 33, "magnetic_order": "antiferromagnetic"}, "notes_on_the_results": {"notes": ["Spin–orbit coupling is added to the collinear state by second variation. In r²SCAN the spin moments within atomic spheres are Mn ±2.56 μB.", "The spins lie in the plane at right angles to c. Along c they cost 0.259 meV per magnetic atom more, so K = −0.357 MJ/m³, to within about 0.008 from the k-points and how they are summed.", "In meV per magnetic atom, the energy along a less that along c is made of −0.263 from spin–orbit coupling in second variation with smearing, −0.007 from removing the smearing and +0.011 from the dipolar fields between the atoms (without a sample's shape). Half the change in each element's spin–orbit energy is Zr −0.095, Mn −0.097, Ga −0.077. That splits what two elements cause together equally between them, and would add up to the first part if second order were exact.", "Orbital moments are means over a site's atoms, projected on orthogonalised (Löwdin) atomic orbitals, in second variation, and positive where parallel to the atom's spin.", "The dipolar part is summed over the spin density of the run without spin–orbit coupling. It leaves out each atom's field on itself, taking an atom to be all the points that lie nearest to it. With touching spheres as the atoms, it would be +0.013 meV per magnetic atom, in place of +0.011.", "In its projected form, r²SCAN sees the spin density only along the direction that is being tested, so a tilt of the spins away from that direction has no exchange field.", "The finest k-mesh has 1,944 points. The directions' energies are summed on it by tetrahedra, which have no smearing but converge more slowly with the k-mesh. The density, the spin and orbital moments and the elements' shares have a Gaussian smearing of 0.1 eV. The PAW data and the cutoff, of 528 eV, are the defaults of the DFT code."]}, "run_times": {"this_property": ["r²SCAN single point (14 atoms, 243 k-points, spin-polarised): 38 s on 4 vCPUs (Intel Xeon).", "NumPy and SciPy, dipolar sum over the spin density: 12 s on 4 vCPUs (Intel Xeon).", "r²SCAN single point with force-theorem magnetic anisotropy, continued from the converged state (14 atoms, 243 k-points, 1,944-point k-mesh for the non-self-consistent bands, spin-polarised): 5.0 min on 4 vCPUs (Intel Xeon).", "Together these used 23 vCPU-minutes."]}}